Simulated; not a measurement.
{"formula": "SbOF", "space_group": "Pnma", "property": "one free layer's structure and bands, and the energy to peel it off the crystal", "method": {"name": "r²SCAN+rVV10, with HSE06 for the gap that is marked so", "program": "dft", "known_error": "In our tests its exfoliation energies lay within the wide scatter of measurements for three crystals and 35% under the one measurement for a fourth, the gaps of 11 monolayers were on average a fifth narrower than tunnelling spectra give on a substrate (which itself narrows them), and the ionisation energies of three dichalcogenides were within 0.15 eV of the usual values on a substrate, so that with the narrow gaps their affinities came out 0.4 to 0.6 eV too large, while wide-gap BN's ionisation energy was 1.5 eV too small. Those tests were all without HSE06."}, "notes": ["X lies along the layer's a, and Y along its b.", "The layer's other figures leave out spin–orbit coupling.", "The shortest contact between the crystal's layers is F–F.", "The layer was relaxed with about 14 Å of vacuum between its images, keeping its symmetry, and wasn't tested for distortions or unstable vibrations. Its cell is converged to about 0.3% by its stress, with any steps made between relaxations in fixed cells.", "The space group and the ground state are the bulk crystal's, as are the sizes of the errors in the later notes, though their warnings about the method hold for the layer too.", "The remaining notes are on the crystal's structure and ground state.", "A crystal with this formula and space group has been made, but this one began from another, predicted structure, and needn't have the same arrangement of atoms.", "The gap in r²SCAN+rVV10 is typically 20 to 30% too narrow, by our tests."], "caution": "Some of these results are doubtful; see the notes after them.", "structure": {"free_layer": {"layer_group_in_its_standard_setting": "pm2_1n", "cell": {"a": 3.475, "b": 4.075, "gamma": 90.0}, "columns": ["element", "x", "y", "height_Å"], "atoms": [["Sb", 0.0, 0.0582, -1.244], ["Sb", 0.5, 0.5582, 1.244], ["O", 0.5, 0.9426, -0.006], ["O", 0.0, 0.4426, 0.006], ["F", 0.5, 0.3612, -2.001], ["F", 0.0, 0.8612, 2.001]], "relaxed_in": "r²SCAN+rVV10"}, "bulk_crystal": {"cell": {"a": 12.062, "b": 3.518, "c": 4.068}, "sites": [["Sb", "4c", 0.1474, 0.25, 0.2116], ["O", "4c", 0.251, 0.25, 0.595], ["F", "4c", 0.4125, 0.25, 1.0154]], "relaxed_in": "r²SCAN+rVV10", "starting_structure": "a calculated one from the Materials Project"}}, "values": {"exfoliation_energy_meV_per_Å2": 24.4, "exfoliation_energy_meV_per_atom": 58, "layer_band_gap_eV": 3.76, "layer_gap_is_direct": null, "layer_least_direct_gap_eV": 3.84, "layer_least_direct_gap_at": "Γ", "layer_band_gap_hse06_eV": 4.48, "layer_band_gap_with_spin_orbit_eV": 3.7, "layer_ionisation_energy_eV": 6.91, "layer_electron_affinity_eV": 3.15, "layer_magnetic_order": "none", "layer_thickness_between_outermost_nuclei_Å": 4.0, "layer_strain_when_freed_percent": {"least": -1.2, "greatest": 0.2}, "layer_spacing_in_the_crystal_Å": 6.03, "shortest_contact_between_layers_Å": 2.75}, "ground_state": {"method": "r²SCAN+rVV10", "program": "dft", "energy_above_hull_meV_per_atom": 57, "magnetic_order": "none"}, "notes_on_the_results": {"notes": ["The layer's gap comes out indirect, with its valence top at X and its conduction bottom at Γ, but by under 0.1 eV, too little for the method to settle.", "In HSE06, by the DFT code, at the same positions and without spin–orbit coupling, the layer's gap is 4.48 eV, indirect by 0.13 eV. The crystal's gap in HSE06 is 4.07 eV.", "In the DFT code's r²SCAN+rVV10, the layer's gap is 3.70 eV with spin–orbit coupling and 3.76 eV without.", "The remaining notes are on the crystal's structure and ground state.", "The crystal lies 57 meV per atom above another structure of this formula, a measured one (COD 1528321) in space group Pnma too, whose strongest bonds, judged by their lengths, form chains."]}, "run_times": {"this_property": ["r²SCAN+rVV10 single point, 10 runs: from 8 s (6 atoms, 24 k-points, cell with vacuum) to 14 s (12 atoms, 126 k-points) on 4 vCPUs (AMD EPYC), summing to 1.9 min.", "r²SCAN+rVV10 single point (12 atoms, 126 k-points): 7 s on 16 vCPUs (AMD EPYC).", "r²SCAN+rVV10 relaxation in a fixed cell, 4 runs (6 atoms, 42 k-points, cell with vacuum): from 12 s (5 steps) to 17 s (6 steps) on 4 vCPUs (AMD EPYC), summing to 55 s.", "r²SCAN+rVV10 single point with band energies, 4 runs (6 atoms, cell with vacuum): from 10 s (40 k-points, bands at 8 k-points) to 20 s (42 k-points, bands at 62 k-points) on 4 vCPUs (AMD EPYC), summing to 61 s.", "HSE06 single point with band energies, 2 runs: 11 s (6 atoms, 30 k-points, bands at 3 k-points) and 11 s (12 atoms, 36 k-points, bands at 1 k-point) on 16 vCPUs (AMD EPYC).", "r²SCAN+rVV10+SOC single point with band energies (6 atoms, 24 k-points, bands at 13 k-points, cell with vacuum): 8 s on 16 vCPUs (AMD EPYC).", "Together these used 25 vCPU-minutes."]}}